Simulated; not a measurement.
{"formula": "Tl2ScSbTe4", "space_group": "P2/m", "property": "spin–orbit splittings at the band edges", "method": {"name": "r²SCAN with spin–orbit coupling", "program": "dft", "known_error": "In our tests on 11 semiconductors with no atom heavier than tellurium, r²SCAN's split-off energies were typically 5% under the measured ones (in Carrier and Wei, arXiv:cond-mat/0403409), while its gaps are usually too narrow, and its spin splittings have had only one test against measurement (Sakano et al., arXiv:1205.3005)."}, "notes": ["The bands, and so the gap, were made self-consistent with spin–orbit coupling, with no atom moved.", "The remaining notes are on the crystal's structure and ground state.", "Without spin–orbit coupling, a narrow gap in r²SCAN+rVV10 of a compound of Sb, Te, Hg or Tl can be too wide as well as too narrow.", "With spin–orbit coupling a gap in r²SCAN+rVV10 is usually too narrow, so it needn't be nearer the real one than the gap without."], "values": {"r²SCAN_gap_without_the_coupling_eV": 0.3, "r²SCAN_gap_with_the_coupling_eV": 0.0}, "structure": {"cell": {"a": 7.55, "b": 4.325, "c": 8.307, "beta": 107.36}, "sites": [["Tl", "1a", 0, 0, 0], ["Tl", "1e", 0.5, 0.5, 0], ["Sc", "1f", 0, 0.5, 0.5], ["Sb", "1g", 0.5, 0, 0.5], ["Te", "2m", 0.2272, 0, 0.7069], ["Te", "2n", 0.2516, 0.5, 0.2875]], "relaxed_in": "r²SCAN+rVV10", "starting_structure": "a calculated one from the Alexandria database"}, "ground_state": {"method": "r²SCAN+rVV10", "program": "dft", "energy_above_hull_meV_per_atom": 2, "magnetic_order": "none"}, "notes_on_the_results": {"notes": ["With the coupling any gap is under 0.05 eV in this functional, so there are no band edges to tell of."]}, "run_times": {"this_property": ["r²SCAN single point, 2 runs (8 atoms): 8 s (36 k-points) and 14 s (144 k-points) on 4 vCPUs (Intel Xeon).", "r²SCAN single point with band energies (8 atoms, 96 k-points, bands at 169 k-points): 12 s on 16 vCPUs (Intel Xeon).", "r²SCAN single point with band energies, 2 runs (8 atoms, 96 k-points): 10 s (bands at 10 k-points) and 18 s (bands at 60 k-points) on 4 vCPUs (Intel Xeon).", "r²SCAN+SOC single point with band energies (8 atoms, 60 k-points, with a search for the band edges over many further k-points): 7 s on 16 vCPUs (AMD EPYC).", "Together these used 8.4 vCPU-minutes."]}}